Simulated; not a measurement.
{"formula": "K2ScF5", "space_group": "C2/m", "property": "spin–orbit splittings at the band edges", "method": {"name": "r²SCAN with spin–orbit coupling", "program": "dft", "known_error": "In our tests on 11 semiconductors with no atom heavier than tellurium, r²SCAN's split-off energies were typically 5% under the measured ones (in Carrier and Wei, arXiv:cond-mat/0403409), while its gaps are usually too narrow, and its spin splittings have had only one test against measurement (Sakano et al., arXiv:1205.3005)."}, "notes": ["The bands, and so the gap, were made self-consistent with spin–orbit coupling, with no atom moved.", "The crystal has an inversion, which with time reversal keeps every level twofold, so no band's spins are split.", "Coordinates of k are in the reciprocal axes of the conventional cell.", "The remaining notes are on the crystal's structure and ground state.", "The gap of a halide in r²SCAN is typically 25 to 35% too narrow, by our tests."], "values": {"r²SCAN_gap_without_the_coupling_eV": 7.45, "r²SCAN_gap_with_the_coupling_eV": 7.45, "valence_top_at": "zone-boundary point k = (0, 0, 0.5)", "conduction_bottom_at": "Γ", "valence_spin_splitting_meV": 0, "valence_spin_splitting_coefficient_α_eV_Å": 0, "conduction_spin_splitting_meV": 0, "conduction_spin_splitting_coefficient_α_eV_Å": 0}, "structure": {"cell": {"a": 13.201, "b": 5.881, "c": 7.407, "beta": 119}, "sites": [["K", "4i", 0.0246, 0, 0.7516], ["K", "4i", 0.334, 0, 0.7332], ["Sc", "4i", 0.3146, 0, 0.2274], ["F", "4e", 0.25, 0.25, 0], ["F", "4i", 0.1523, 0, 0.186], ["F", "4i", 0.4477, 0, 0.1712], ["F", "8j", 0.1351, 0.2535, 0.5674]], "relaxed_in": "r²SCAN", "starting_structure": "a guess, made by putting other elements into another crystal's structure, and relaxing or resizing it with learned potentials"}, "ground_state": {"method": "r²SCAN", "program": "dft", "energy_above_hull_meV_per_atom": 0, "magnetic_order": "none"}, "notes_on_the_results": {"notes": ["Without the coupling, neither edge is a threefold level that lies clear of the other bands, so no split-off energy is given."]}, "run_times": {"this_property": ["r²SCAN+SOC single point with band energies (16 atoms, 36 k-points, with a search for the band edges over many further k-points): 27 s on 16 vCPUs (Intel Xeon)."]}}